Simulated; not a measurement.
{"formula": "K5PaO5", "space_group": "C2/m", "property": "Bader charges", "method": {"name": "r²SCAN, with Bader's analysis of the density", "program": "our DFT code", "known_error": "In our tests on over 100 crystals, our DFT code's and VASP's mean charges of an element differed by 0.01 e in the median, and by about 0.3 e at most, in perchlorates, where our DFT code's match a calculation with all the electrons."}, "notes": ["Sites are numbered by element in the order of the structure's list, and are given only where an element's atoms differ by 0.05 e or more.", "A Bader charge is not an oxidation state: in a salt it's usually smaller, and in an alloy it also counts how the atoms share the space.", "Our own script averages the atoms' charges, and gives any maximum of the density on a bond between two like atoms of a non-metal or metalloid to those atoms.", "The values leave out spin–orbit coupling.", "The remaining notes are on the crystal's structure and ground state.", "Few compounds of Pa have been made, so a missing competing phase is likelier than usual.", "Where empty 5f levels set the gap, that in r²SCAN can be far narrower than a hybrid functional's, and we haven't tested it against measurement.", "With spin–orbit coupling a gap in r²SCAN is usually too narrow, so it needn't be nearer the real one than the gap without."], "structure": {"cell": {"a": 12.386, "b": 4.984, "c": 7.322, "beta": 109.4}, "sites": [["K", "2a", 0, 0, 0], ["K", "4i", 0.3022, 0, 0.1842], ["K", "4i", 0.3232, 0, 0.6537], ["Pa", "2c", 0, 0, 0.5], ["O", "2d", 0, 0.5, 0.5], ["O", "4i", 0.1265, 0, 0.361], ["O", "4i", 0.133, 0, 0.7802]], "relaxed_in": "r²SCAN", "starting_structure": "a calculated one from the Alexandria database"}, "values": {"mean_charges_e": {"K": 0.8, "Pa": 2.83, "O": -1.37}, "charges_of_unlike_sites_e": {"O1": -1.41, "O2": -1.35, "O3": -1.37}, "mean_basin_volumes_Å3": {"K": 20.0, "Pa": 16.9, "O": 17.7}}, "ground_state": {"method": "r²SCAN", "program": "our DFT code", "energy_above_hull_meV_per_atom": 0, "magnetic_order": "none"}, "notes_on_the_results": {"notes": ["The basins leave out 3% of the cell, where the density is under 0.001 electrons per bohr³."]}, "run_times": {"this_property": ["Our DFT code, r²SCAN single point with Bader charges (11 atoms, 200 k-points): 31 s on 4 vCPUs (Intel Xeon)."]}}